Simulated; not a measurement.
{"formula": "RbBaCuCl4", "space_group": "P2_1/m", "property": "effective masses", "method": {"name": "r²SCAN+rVV10 without spin–orbit coupling or phonons, as the bare bands' conductivity masses, averaged over each edge's carriers at 300 K", "program": "The DFT code and BoltzTraP2 26.3.1", "known_error": "We have no test on bands as narrow as its holes', whose masses depend strongly on the functional, and whose real carriers often hop as small polarons, while in our tests the electrons' masses of 12 semiconductors were 8% off HSE06's."}, "notes": ["A carrier's mass is the harmonic mean over directions.", "The distance to the next band is the least at one k-point, among the states within 0.1 eV of the edge.", "Values are capped at 50 mₑ. A heavier mass is only rough, and the interpolation's noise can make it far too light.", "Coordinates of k are in the reciprocal axes of the conventional cell.", "The remaining notes are on the crystal's structure and ground state.", "r²SCAN binds monovalent Cu in halides too weakly against divalent Cu and the metal, by 0.3 to 0.5 eV for each Cu atom in our tests against measurement. So it makes the real CuCl, CuBr and CuI unstable, and halides with less Cu too stable.", "r²SCAN+rVV10 puts Cu's and Ag's filled d levels too high, so such a compound's gap is typically 1 to 2 eV too narrow, and can close."], "values": {"electron_mass_mₑ": 0.47, "electron_masses_by_direction_mₑ": {"along b": 0.43, "at 8° from c": 0.44, "at 8° from the normal to the bc plane": 0.54}, "electron_density_of_states_mass_mₑ": 0.46, "effective_density_of_conduction_states_at_300_K_per_cm3": 7.8e+18, "conduction_bottom_at": "Γ", "distance_to_the_next_conduction_band_eV": 0.78, "hole_mass_mₑ": 5.2, "hole_masses_by_direction_mₑ": {"along b": 1.9, "at 4° from the normal to the bc plane": 33, "at 4° from c": "over 50"}, "hole_density_of_states_mass_mₑ": 8.3, "effective_density_of_valence_states_at_300_K_per_cm3": 6e+20, "valence_top_at": "zone-boundary point k = (0.5, 0, 0)", "distance_to_the_next_valence_band_eV": 0.0}, "structure": {"cell": {"a": 6.705, "b": 6.836, "c": 9.022, "beta": 109.51}, "sites": [["Rb", "2e", 0.2368, 0.25, 0.4337], ["Ba", "2e", 0.2663, 0.25, 0.946], ["Cu", "2e", 0.72, 0.25, 0.8034], ["Cl", "2e", 0.8926, 0.25, 0.0725], ["Cl", "2e", 0.9003, 0.25, 0.6333], ["Cl", "4f", 0.4797, 0.5071, 0.7587]], "relaxed_in": "r²SCAN+rVV10", "starting_structure": "a calculated one from the Alexandria database"}, "ground_state": {"method": "r²SCAN+rVV10", "program": "dft", "energy_above_hull_meV_per_atom": 29, "magnetic_order": "none"}, "notes_on_the_results": {"notes": ["Holes, whose edge lies at the zone-boundary point k = (0.5, 0, 0): 1.90 mₑ along b, 33.0 at 4° from the normal to the bc plane and 56 at 4° from c, with a harmonic mean of 5.23. Their density-of-states mass, with all bands and valleys, is 8.29 mₑ. At the edge's own wavevector, the next band lies 0.08 eV lower. Among the states within 0.1 eV of the edge, that vertical distance falls to zero."]}, "run_times": {"this_property": ["r²SCAN+rVV10 single point with band energies, 5 runs (14 atoms, 24 k-points): from 13 s (bands at 48 k-points) to 35 s (bands at 320 k-points) on 16 vCPUs (Intel Xeon), summing to 2.1 min.", "r²SCAN+rVV10 single point with band energies (14 atoms, 24 k-points, bands at 1 k-point): 15 s on 4 vCPUs (Intel Xeon).", "BoltzTraP2, band interpolation and Boltzmann transport (14 atoms, 7 bands, 485 irreducible k-points): 6 s on 4 vCPUs (AMD EPYC).", "Together these used 35 vCPU-minutes."]}}